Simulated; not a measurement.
{"formula": "LaIn2", "space_group": "P6/mmm", "property": "Bader charges", "method": {"name": "r²SCAN, with Bader's analysis of the density", "program": "our DFT code", "known_error": "In our tests on over 100 crystals, our DFT code's and VASP's mean charges of an element differed by 0.01 e in the median, and by about 0.3 e at most, in perchlorates, where our DFT code's match a calculation with all the electrons."}, "notes": ["A Bader charge is not an oxidation state: in a salt it's usually smaller, and in an alloy it also counts how the atoms share the space.", "Our own script averages the atoms' charges, and gives any maximum of the density on a bond between two like atoms of a non-metal or metalloid to those atoms.", "Electrons between the atoms, as in an electride, count as an atom's unless the density has a maximum there."], "caution": "The crystal's structure or ground state is in some doubt; see the notes after the results.", "structure": {"cell": {"a": 4.985, "c": 3.945}, "sites": [["La", "1a", 0, 0, 0], ["In", "2d", "1/3", "2/3", 0.5]], "relaxed_in": "r²SCAN", "starting_structure": "a calculated one from the Alexandria database"}, "values": {"mean_charges_e": {"La": 1.26, "In": -0.63}, "mean_basin_volumes_Å3": {"La": 25.7, "In": 29.6}}, "ground_state": {"method": "r²SCAN", "program": "our DFT code", "energy_above_hull_meV_per_atom": 16, "magnetic_order": "none"}, "notes_on_the_results": {"notes": ["The remaining notes are on the crystal's structure and ground state.", "The crystal lies 16 meV per atom above another structure of this formula, one from the Materials Project in space group Imma."]}, "run_times": {"this_property": ["Our DFT code, r²SCAN single point with Bader charges (3 atoms, 3,332 k-points): 14 s on 4 vCPUs (AMD EPYC)."]}}